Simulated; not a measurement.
{"fragment": "Co(CH3CH(CH2)NC(CH3)NCH(CH3)CH3)", "formula": "CoC8H16N2", "face": "CoAl(110)", "about": "Part of a network of reactions for the thermal atomic layer deposition of CoAl on itself. The slab was cut from the crystal at rev-vdW-DF2's lattice (a = 2.839 Å), and is 6.2 Å thick, with its lowest 50% of atoms held and Al and Co outermost. It's the face that NiAl and RhAl have lowest in rev-vdW-DF2, and its surface energy is 5% above that of CoAl's own lowest, (210), at the middle of the film's range of chemical potentials. In rev-vdW-DF2's tests of this slab with Cl, CO and an adatom, a finer k-mesh than the energies' moved an energy of adsorption by up to 0.02 eV (0.8%), a wider cell (where the site was the same) by 0.006 eV (0.3%), and more held layers by 0.04 eV (1.9%), where the percentages are of those energies' mean size. The clean slab has no moment in rev-vdW-DF2, but r²SCAN+rVV10 has a magnetic state that is 41 meV an atom lower, which isn't used.", "method": "Plane-wave PAW DFT. rev-vdW-DF2 made the structures and vibrations, from starts that learned potentials proposed, and r²SCAN+rVV10, optB88-vdW and RPBE are single points on those structures. optB88-vdW is close kin to rev-vdW-DF2, so their agreement shows little, and RPBE has no dispersion, so it binds large fragments too weakly. A star marks what is adsorbed. Each fragment is alone in its cell on a clean face, where a film that grows is crowded and rough. Energies are electronic, with no zero-point energy unless they say so. The slab is Al56Co56, with its lowest 56 atoms held, in a cell of 1.60 nm² by 25 Å, with a dipole correction. Its k-mesh is 2×2 shifted for structures and 2×2 shifted for energies, which are extrapolated from a Gaussian smearing of 0.2 eV. Each energy had a search for lower electronic states. rev-vdW-DF2's also tested for a magnet, and the other methods have spin only where it found one. Free molecules and solids were relaxed in rev-vdW-DF2 too, in cells and meshes of their own, and each method has one cutoff for them and the slab. Atoms count as bonded within 1.22 times the sum of their covalent radii plus 0.1 Å, and hollows of different stacking aren't told apart. Wavenumbers are with the slab held still, so by the reduced mass the stretch of a bond to one of its atoms is too low, by up to about half where that atom is much the lighter.", "search": "The learned potential PET-MAD relaxed 112 starts, which were made by docking it at random sites. It then tried 96 changes to the lowest. Another learned potential relaxed 144 more starts. DFT relaxed 4 of the proposed structures.", "known_errors": ["Against 9 binding energies of H, O and small molecules on Ru, Rh and Ir, derived from measurements, the mean absolute error was 0.33 eV (29% of the mean size) in rev-vdW-DF2, 0.49 (43%) in r²SCAN+rVV10, 0.33 (29%) in optB88-vdW and 0.29 (25%) in RPBE. In rev-vdW-DF2, all of them were too strong. RPBE's error is mostly that of NH₃ and two alkanes, which it binds too weakly or not at all. In rev-vdW-DF2, 7 differences between them of over 0.2 eV (0.61 on average) were 25% off, and 100% had the right sign. So rev-vdW-DF2 missed our pass mark (0.2 eV and 25%, with differences under 50% off and 85% right in sign). Trends between faces are barely tested. No measured case had a halogen, a precursor or a large ligand, or was on Mo or a compound.", "In all 26 whole reactions that were checked against tabulated enthalpies (of metal halides, carbonyls and RuO₄), all four methods put the way from the gaseous precursor to the film too far uphill, by a mean 1.6 to 1.9 eV a molecule (47% to 57% of the mean size). Their spread doesn't show this error, and how it's shared among the steps is unknown.", "A random 75 early fragments were searched again, about three times as hard and from another seed. In rev-vdW-DF2 that found a state over 0.1 eV lower (3% of a mean formation energy) in 6 of them, by at most 0.8 eV. The larger ones among them had had about 50 to 65 starts on PET-MAD, where later ones have 112."], "first_starts_that_became_something_else_on_PET-MAD": {"Co(cyclo[C(CH3)N(CH(CH3)2)CH2CH(CH3)N])*": 2, "CoH(CH3CH(CH3)NC(CH3)NC(CH2)CH3)*": 2, "Co(CH3CH(C)NC(CH3)NCH(CH3)CH3)* + 2 H*": 1, "Co(CH3CH(CH2)NC(CH2)NCH(CH3)CH3)* + H*": 1, "others": 2}, "formation_energy_eV": {"reaction": "Co(solid) + 8 CH4(g) + 2 NH3(g) → Co(CH3CH(CH2)NC(CH3)NCH(CH3)CH3)* + 11 H2(g)", "rev-vdW-DF2": 6.5, "optB88-vdW": 6.33, "RPBE": 9.43, "range": "3.10 eV, 42% of their mean size (0.17 eV without RPBE)", "signs": "agree"}, "in_rev-vdW-DF2": {"bonded": "Co to 2 Al and 2 Co; C to 1 Al and 2 Co; H to 1 Co; N to 1 Al", "bonds_to_the_slab_Å": {"Co1–Co(s)": [2.16, 2.34], "Co1–Al(s)": [2.55, 2.63], "C2–Co(s)": [2.04, 2.21], "C2–Al(s)": [2.48], "H4–Co(s)": [1.69], "N11–Al(s)": [1.95]}, "own_bonds_Å": {"C2–H4": 1.2, "C2–C5": 1.55, "C5–C7": 1.54, "C5–N11": 1.47, "N11–C12": 1.35, "C12–C13": 1.52, "Co1–N17": 1.93, "C12–N17": 1.33, "N17–C18": 1.48, "C18–C20": 1.53, "C18–C24": 1.53}, "bader_charge_e": -1.15, "bader_charges_e": {"Co1": -0.03, "C2": -0.41, "C5": 0.36, "C7": 0.01, "N11": -1.33, "C12": 1.01, "C13": 0.01, "N17": -1.12, "C18": 0.34, "C20": 0.01, "C24": 0.01}, "work_function_eV": {"clean": 5.01, "with_it": 3.95}, "d_band_centre_of_the_bonded_atoms_when_clean_eV": -0.72, "moment_of_the_cell_μB": 3.87, "largest_move_of_a_slab_atom_Å": 0.37, "poses_and_their_eV_above_it_on_the_structures_mesh": [["Co to 2 Al and 2 Co; C to 1 Al and 2 Co; H to 1 Co; N to 1 Al", 0.0], ["Co to 2 Al and 2 Co; C to 1 Co; N to 1 Al and 1 Co", 0.22], ["Co to 2 Al and 2 Co; C to 1 Al and 2 Co; H to 1 Co", 0.38], ["Co to 2 Al and 2 Co; C to 1 Co", 0.43]], "structure_Å": "Co1 0.00 0.00 1.55; C2 -4.63 1.90 1.55; H3 -5.36 2.61 2.00; H4 -3.67 2.62 1.53; C5 -4.23 0.98 2.74; H6 -5.12 0.36 2.98; C7 -3.88 1.87 3.94; H8 -3.00 2.49 3.69; H9 -4.72 2.54 4.17; H10 -3.66 1.30 4.85; N11 -3.09 0.17 2.28; C12 -2.35 -0.49 3.20; C13 -3.05 -1.11 4.39; H14 -2.87 -2.19 4.39; H15 -4.14 -0.96 4.33; H16 -2.70 -0.72 5.36; N17 -1.04 -0.65 3.05; C18 -0.27 -1.46 4.02; H19 -0.74 -1.37 5.01; C20 -0.22 -2.93 3.62; H21 -1.22 -3.35 3.44; H22 0.37 -3.07 2.70; H23 0.26 -3.53 4.42; C24 1.14 -0.87 4.13; H25 1.67 -0.92 3.16; H26 1.74 -1.45 4.85; H27 1.11 0.18 4.46; Al(s) -0.95 1.79 0.01; Al(s) 1.43 -1.58 0.01; Co(s) 1.37 0.90 -0.12; Co(s) -0.91 -0.76 -0.25; Al(s) -5.64 3.44 -0.12; Co(s) -5.42 0.98 -0.09; Co(s) -3.32 2.51 -0.12; Al(s) -3.13 0.01 0.34"}, "doubts": ["Some of these results are doubtful; see the notes after them."], "notes_on_the_results": {"doubts": ["It has a moment, but r²SCAN+rVV10 would make the whole slab a magnet. So that method ran without spin, and its energy includes rev-vdW-DF2's change with spin, of -0.38 eV.", "It had the program's warning on its electronic state: unconfirmed state.", "The solid metal has r²SCAN+rVV10's own change with spin, which is larger than rev-vdW-DF2's. So no energy against it is given in that method where the surface takes rev-vdW-DF2's."]}, "run_times": ["a search for a fragment's poses with the learned potential PET-MAD (139 atoms): 1,121 s on 16 vCPUs (AMD EPYC).", "relaxations with a learned potential, and not DFT (139 atoms): 62 s on one shared H100.", "rev-vdW-DF2 relaxation of a slab, 5 runs (112 to 139 atoms): 90 to 2,190 s each on 16 vCPUs (AMD EPYC, Intel Xeon).", "rev-vdW-DF2 single point on a slab, with a search for lower electronic states, 4 runs (112 to 139 atoms): 39 to 1,617 s each on 16 vCPUs (AMD EPYC, Intel Xeon).", "r²SCAN+rVV10 single point on a slab, with a search for lower electronic states, 2 runs (112 to 139 atoms): 203 to 229 s each on 16 vCPUs (AMD EPYC).", "optB88-vdW single point on a slab, with a search for lower electronic states, 2 runs (112 to 139 atoms): 59 to 3,550 s each on 16 vCPUs (AMD EPYC, Intel Xeon).", "RPBE single point on a slab, with a search for lower electronic states, 2 runs (112 to 139 atoms): 37 to 1,592 s each on 16 vCPUs (AMD EPYC).", "rev-vdW-DF2 force constants of an adsorbate by finite differences in the DFT code, 5 runs (139 atoms): 1,252 to 5,544 s each on 16 vCPUs (AMD EPYC, Intel Xeon)."]}